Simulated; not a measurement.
{"formula": "YBO2Se", "space_group": "Cmc2_1", "property": "electric field gradients and quadrupole couplings", "method": {"name": "r²SCAN", "program": "dft", "known_error": "In our tests on 74 crystals, 83 quadrupole couplings of various elements lay typically 10% from the measured ones, and within 25% four times in five, though small ones can be far off."}, "notes": ["The gradients are for atoms at rest. Vzz is the tensor's principal value of largest size. A coupling is the size of eQVzz/h, for the isotope's tabulated quadrupole moment Q (Stone, IAEA, INDC(NDS)-0833, 2021). A site's number counts its element's sites in the structure's order.", "The remaining notes are on the crystal's structure and ground state.", "The gap in r²SCAN is typically 20 to 30% too narrow, by our tests."], "caution": "Some of these results are doubtful; see the notes after them.", "structure": {"cell": {"a": 5.636, "b": 16.49, "c": 4.18}, "sites": [["Y", "4a", 0, 0.1805, 0], ["B", "4a", 0, 0.0403, 0.4118], ["O", "4a", 0, 0.0315, 0.0808], ["O", "4a", 0, 0.116, 0.5155], ["Se", "4a", 0, 0.3101, 0.5077]], "relaxed_in": "r²SCAN", "starting_structure": "a calculated one from the Open Quantum Materials Database"}, "values": {"sites": {"Y": {"Vzz_1e21_V_per_m2": -5.67, "asymmetry": 0.21}, "B": {"Vzz_1e21_V_per_m2": 2.51, "asymmetry": 0.54, "Vzz_axis": "along a", "isotope": "11B", "quadrupole_coupling_size_MHz": 2.47, "highest_NQR_line_MHz": 1.29}, "O1": {"Vzz_1e21_V_per_m2": 7.83, "asymmetry": 0.18, "isotope": "17O", "quadrupole_coupling_size_MHz": 4.85, "highest_NQR_line_MHz": 1.44}, "O2": {"Vzz_1e21_V_per_m2": -4.61, "asymmetry": 0.85, "isotope": "17O", "quadrupole_coupling_size_MHz": 2.85, "highest_NQR_line_MHz": 0.774}, "Se": {"Vzz_1e21_V_per_m2": -2.62, "asymmetry": 0.57}}}, "ground_state": {"method": "r²SCAN", "program": "dft", "energy_above_hull_meV_per_atom": 0, "magnetic_order": "none"}, "notes_on_the_results": {"notes": ["By Löwdin's projections, B's p orbital along the axis of Vzz holds 0.49 electrons, and the two across it 0.62 each on average. These counts move charge from anions to cations, so they compare only between sites with like neighbours, and to about 0.03 electron. So small an imbalance says little about the gradient.", "Where the asymmetry is near 1, Vzz's sign and axis say little."]}, "run_times": {"this_property": ["r²SCAN single point with electric field gradients (10 atoms, 224 k-points): 10 s on 4 vCPUs (AMD EPYC).", "r²SCAN single point (10 atoms, 224 k-points): 14 s on 4 vCPUs (AMD EPYC).", "Together these used 96 vCPU-seconds."]}}